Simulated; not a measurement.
{"formula": "WO2", "space_group": "Fm-3m", "property": "effective masses", "method": {"name": "r²SCAN+U without spin–orbit coupling or phonons, as the bare bands' conductivity masses, averaged over each edge's carriers at 300 K", "program": "The DFT code and BoltzTraP2 26.3.1", "known_error": "We have no test on magnets, whose masses depend strongly on the functional and the U."}, "notes": ["The distance to the next band is the least at one k-point, among the states within 0.1 eV of the edge.", "A density-of-states mass is that of one band with both spins which would hold as many carriers.", "Spin–orbit coupling on its heavy atoms can change the masses markedly.", "The moments are held in their order, which a real crystal may have lost at 300 K. Another order, even of nearly the same energy, can halve or double a heavy mass.", "These masses can depend strongly on the U, and with the same U two codes differed by a quarter in one of our tests. Real carriers in such a crystal may hop as small polarons, which are left out.", "The remaining notes are on the crystal's structure and ground state.", "The gap in r²SCAN+U may be too narrow, but a U on Mo or W can also open a gap in a crystal that is really a metal.", "The magnetic orders were compared without spin–orbit coupling, which is strong on W, and can change which is lowest.", "r²SCAN+U can choose the wrong magnetic order, or give one to a crystal that really has none."], "caution": "Some of these results are doubtful; see the notes after them.", "values": {"electron_mass_mₑ": 1.1, "electron_density_of_states_mass_mₑ": 1.5, "effective_density_of_conduction_states_at_300_K_per_cm3": 4.8e+19, "conduction_bottom_at": "X", "distance_to_the_next_conduction_band_of_its_spin_eV": 0.0, "distance_to_the_conduction_bottom_of_the_other_spin_eV": 0.34, "hole_mass_mₑ": 1.0, "hole_density_of_states_mass_mₑ": 2.8, "effective_density_of_valence_states_at_300_K_per_cm3": 1.2e+20, "valence_top_at": "W", "distance_to_the_next_valence_band_of_its_spin_eV": 0.94, "distance_to_the_valence_top_of_the_other_spin_eV": 1.35}, "structure": {"cell": {"a": 4.956}, "sites": [["W", "4a", 0, 0, 0], ["O", "8c", 0.25, 0.25, 0.25]], "relaxed_in": "r²SCAN+U (U = 3 eV on W)", "starting_structure": "a calculated one from the Alexandria database"}, "ground_state": {"method": "r²SCAN+U", "program": "dft", "energy_above_hull_meV_per_atom": 0, "magnetic_order": "ferromagnetic"}, "notes_on_the_results": {"notes": ["HSE06 puts the conduction bottom at Γ, so the electrons' masses may differ from these.", "The remaining notes are on the crystal's structure and ground state.", "One compound that might be among its lowest competing phases, W₈O₂₁ (from the Materials Project, space group Pbam, with 116 atoms in its primitive cell), went uncalculated, so the energy above the hull may be too low.", "The lowest calculated mixture of competing phases rests on the fitted energy of W, with which that metal's compounds are usually off by 0.1 eV for each of its atoms, and seldom by over 0.3. Alloys and other metal-rich compounds of W are left out in r²SCAN+U, and one of them might lower the mixture."]}, "run_times": {"this_property": ["r²SCAN+U single point with band energies, 5 runs (3 atoms, 12×12×12 k-mesh, spin-polarised): from 9 s (bands at 72 k-points) to 11 s (bands at 287 k-points) on 4 vCPUs (AMD EPYC), summing to 49 s.", "BoltzTraP2, band interpolation and Boltzmann transport (3 atoms, 4 bands, 569 irreducible k-points): 22 s on 4 vCPUs (AMD EPYC).", "Together these used 4.7 vCPU-minutes."]}}